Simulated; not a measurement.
{"formula": "Mn5Ru6Ga", "space_group": "Cmmm", "property": "magnetic moments under pressure", "method": {"name": "r²SCAN, from cells of slightly less and more volume with the shape and atoms relaxed, at 0 K", "program": "dft", "known_error": "In our tests of r²SCAN on three strongly magnetic metals, the net moment's fall with pressure was within 12% of the measured one in two of them, but three times too small in YFe₂, and in 29 crystals whose d ln m/d ln V was 1 or more, another meta-GGA found no magnetic order in half, and typically differed by a factor of two in the rest."}, "notes": ["r²SCAN can give V, Cr or Mn moments that are too large, or that the real metal lacks, and may then make it far too soft. In one test, on ten metals in which a third or more of the atoms were of those elements and had at least 1 μB, three bulk moduli were 24 to 43% below the measured ones, and the rest within 18%.", "The remaining notes are on the crystal's structure and ground state.", "r²SCAN can give a metal moments that are too large, or that the real one lacks, and can choose the wrong order.", "r²SCAN's large moments on Mn made several metals' volumes over 5% too large in our tests."], "structure": {"cell": {"a": 4.228, "b": 12.676, "c": 5.998}, "sites": [["Mn", "2a", 0, 0, 0], ["Mn", "4i", 0, 0.3323, 0], ["Mn", "4j", 0, 0.3336, 0.5], ["Ru", "4l", 0, 0.5, 0.2465], ["Ru", "8n", 0, 0.167, 0.2487], ["Ga", "2d", 0, 0, 0.5]], "relaxed_in": "r²SCAN", "starting_structure": "a calculated one from the Alexandria database"}, "values": {"log_moment_slope_with_log_volume": 1.19, "hydrostatic_bulk_modulus_GPa": 207}, "ground_state": {"method": "r²SCAN", "program": "dft", "energy_above_hull_meV_per_atom": 12, "magnetic_order": "ferromagnetic"}, "notes_on_the_results": {"notes": ["With 2% less and more volume (steps of 0.02 in ln V), and the shape and atoms relaxed, in the same magnetic order, the pressure changes by +4.35 and −3.92 GPa, which is a bulk modulus of 207 GPa. Each 1% of volume changes a by 0.33%, b by 0.33% and c by 0.34%.", "The integral of the spin density's size, which is 1.69 μB per atom, changes by −2.37% when squeezed and by +2.40% when stretched, so d ln m/d ln V is 1.19. The net moment changes by −0.085 and +0.089 μB per formula unit."]}, "run_times": {"this_property": ["r²SCAN relaxation in a fixed cell, 6 runs (12 atoms, 540 k-points, spin-polarised): from 38 s to 83 s (both of those: 3 steps) on 16 vCPUs (Intel Xeon), summing to 5.0 min."]}}